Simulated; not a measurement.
{"formula": "CaMnZnH6", "space_group": "P6_3/mmc", "property": "orbital make-up of the electronic states", "method": {"name": "r²SCAN, with Löwdin's projections of the states", "program": "our DFT code", "known_error": "In our tests on 61 crystals, our DFT code and VASP agreed within 0.05 eV on a centre and 1 point on a share nine times in ten, but another choice of orbitals often changes a share by 10 to 60% of itself, and typically moves a centre by 0.1 eV, or by 0.3 for an early metal's d and 0.7 for a metal's p."}, "notes": ["Our DFT code projects the states on free atoms' orbitals, made orthogonal by Löwdin's method, and our own script averages over energy, so counts and shares are approximate.", "A shell's centre is the mean energy of the middle 80% of its filled states, over all its element's atoms, and its marks are the means around their 10% and 90% points. Its count includes its share of the bonds, so a formally empty shell has one too.", "In our tests against measurement (in arXiv:1505.05245 and arXiv:2007.11150), r²SCAN put the d states of Zn and Cd 1.6 to 3.2 eV too high.", "Energies are from the valence-band top, and states are counted down to −12 eV, or −17 for Zn 3d. A shell may have gaps between its marks, so its centre is a mean and needn't be a level. Weight in a distant band can pull a mark far out, and the centre too.", "The shares of the highest filled and the lowest empty state are means over any states that are degenerate with them. Those within 0.3 eV can differ, since a flatter band nearby can outweigh that state.", "The rest of the states lies in shells that aren't named, such as most elements' outer s, or in no orbital, as between the atoms. Most metals' empty p shells aren't projected on, so their neighbours' counts and shares take in part of that weight.", "The empty d shell of Ca is projected on for the shares, and not for the counts.", "The d shell of Ca is wide enough to take in part of the neighbours' states, so its weight in the filled states can be too high.", "The remaining notes are on the crystal's structure and ground state.", "r²SCAN can choose the wrong magnetic order, or give one to a crystal that really has none."], "caution": "The crystal's structure or ground state is in some doubt; see the notes after the results.", "structure": {"cell": {"a": 4.476, "c": 8.888}, "sites": [["Ca", "2a", 0, 0, 0], ["Mn", "2c", "1/3", "2/3", 0.25], ["Zn", "2d", "1/3", "2/3", 0.75], ["H", "12k", 0.4822, 0.9644, 0.1229]], "relaxed_in": "r²SCAN", "starting_structure": "a calculated one from the Alexandria database"}, "values": {"filled_shells": {"Mn 3d": {"electrons_per_atom": 6.2, "centre_eV": -2.13, "lower_mark_eV": -5.0, "upper_mark_eV": -0.5}, "Zn 3d": {"electrons_per_atom": 10.0, "centre_eV": -8.0, "lower_mark_eV": -8.4, "upper_mark_eV": -6.6}, "H 1s": {"electrons_per_atom": 1.4, "centre_eV": -5.71, "lower_mark_eV": -8.9, "upper_mark_eV": -3.4}}, "shares_within_0.3_eV_of_the_valence_band_top_percent": {"Mn 3d": 71, "H 1s": 15, "Ca 3d": 6, "Zn 3d": 1, "the rest": 7}, "shares_within_0.3_eV_of_the_conduction_band_bottom_percent": {"Mn 3d": 61, "Ca 3d": 20, "H 1s": 9, "the rest": 10}, "shares_of_the_highest_filled_state_percent": {"Mn 3d": 65, "H 1s": 24, "Ca 3d": 3, "Zn 3d": 1, "the rest": 7}, "shares_of_the_lowest_empty_state_percent": {"Mn 3d": 61, "Ca 3d": 16, "H 1s": 6, "Zn 3d": 1, "the rest": 16}}, "ground_state": {"method": "r²SCAN", "program": "our DFT code", "energy_above_hull_meV_per_atom": 69, "magnetic_order": "antiferromagnetic"}, "notes_on_the_results": {"notes": ["The remaining notes are on the crystal's structure and ground state.", "In its magnetic order, a distortion strains the crystal by up to 0.5% and shifts atoms by up to 0.05 Å, which is averaged out in the structure that is given.", "Without a U, the gap in r²SCAN of a compound with moments on an open d shell can be several times too narrow."]}, "run_times": {"this_property": ["Our DFT code, r²SCAN single point with density of states, 2 runs (72 atoms, 4×4×4 k-mesh, 7×7×7 k-mesh for the density of states, spin-polarised): 4.0 to 4.5 min each on 16 vCPUs (Intel Xeon).", "Of these, the runs added for the analysis of the shells (methods run: r²SCAN) used 64 vCPU-minutes.", "Of these, the runs added for the analysis of the band edges (methods run: r²SCAN) used 71 vCPU-minutes.", "A calculation may also rest on runs that weren't added for it."]}}